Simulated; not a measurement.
{"formula": "Er2Ti2O5S2", "space_group": "I4/mmm", "property": "refractive index and optical absorption", "method": {"name": "r²SCAN by independent particles, moved to HSE06's gap, without excitons, local fields, phonons or spin–orbit coupling", "program": "our DFT code", "known_error": "We have no test with 4f electrons held in the core, and in our tests on 54 other crystals with direct gaps over 1.2 eV, it missed the refractive index measured below the gap by 3% on average."}, "notes": ["The 4f electrons of Er are held in the core, so every transition from or to them is missing, and the real crystal can absorb light below these onsets.", "The onsets share the error of HSE06's gap. In our tests on six semiconductors with 4f electrons in the core, HSE06's gap was narrower than the measured one, mostly an edge of absorption, by 0.35 eV on average and by up to 0.6.", "The remaining notes are on the crystal's structure and ground state.", "Er is calculated as trivalent, with its 4f electrons held in the core, so their moment and levels are left out. Its PAW file is pslibrary's, regenerated with an added f projector that was set by agreement with VASP."], "caution": "Some of these results are doubtful; see the notes after them.", "structure": {"cell": {"a": 3.746, "c": 22.816}, "sites": [["Er", "4e", 0, 0, 0.3334], ["Ti", "4e", 0, 0, 0.0789], ["O", "2a", 0, 0, 0], ["O", "8g", 0, 0.5, 0.1004], ["S", "4e", 0, 0, 0.2053]], "relaxed_in": "r²SCAN", "starting_structure": "a calculated one, made by putting other elements into a structure from the Materials Project or the Crystallography Open Database and relaxing it with the learned potential PET-OMat"}, "values": {"refractive_index_at_long_wavelengths": 2.38, "electronic_permittivity": 5.69, "refractive_index_at_589_nm": 2.51, "refractive_index_at_589_nm_by_polarisation": {"across c": 2.49, "along c": 2.56}, "birefringence_at_long_wavelengths": 0.053, "birefringence_at_589_nm": 0.076, "abbe_number": null, "onset_of_direct_absorption_at_1_per_μm_eV": 2.74, "onset_above_band_gap_eV": 0.92, "onset_of_direct_absorption_at_10_per_μm_eV": 3.5, "direct_absorption_at_589_nm_per_μm": 0.053, "efficiency_of_an_ideal_solar_cell_0.5_μm_thick_by_direct_absorption_percent": 6.7}, "ground_state": {"method": "r²SCAN", "program": "our DFT code", "energy_above_hull_meV_per_atom": 0, "magnetic_order_without_4f_moments": "none"}, "notes_on_the_results": {"notes": ["Every transition is moved up by 0.81 eV, which makes the least direct gap 1.82 eV, as in HSE06. That is also its band gap.", "The transition across r²SCAN's least direct gap, at Γ, is forbidden or nearly so: its Kane energy 2|p|²/m is under 0.01 eV. The first transition at that point whose mean Kane energy is 1 eV or more lies 2.37 eV higher.", "Direct absorption that is under 1 per μm, but can still matter in a thick piece, begins at the least direct gap of 1.82 eV.", "The polarisations' onsets lie close together: their spread, from where one reaches 1 per μm to where all do, is 0.03 eV.", "Up to 9 eV, the mean ε₂, smoothed by 0.1 eV, has peaks of 5.3 at 4.7 eV, 8.0 at 6.3 eV and 7.7 at 7.9 eV.", "Light of 589 nm lies above the direct gap, so the index there is the real part of a complex one, which we haven't tested and which can change fast with the wavelength. The mean index rises by 0.1185 from 656 to 486 nm, for an Abbe number of 12.8, which doesn't count, since the crystal absorbs at or near those wavelengths.", "Sunlight (AM1.5G) offers 19.1 mA/cm² above the band gap of 1.82 eV, of which a film 500 nm thick on a mirror, with no reflection at its front, absorbs 4.9. With only the radiative loss of a perfect absorber with that gap, a film's efficiency would be 6.7%.", "The remaining notes are on the crystal's structure and ground state.", "At its size, the gap in r²SCAN is typically 20 to 40% too narrow, by our tests, and can be under half the real one."]}, "run_times": {"this_property": ["Our DFT code, HSE06 single point with band energies (11 atoms, 147 k-points, bands at 1 k-point): 2.9 min on 16 vCPUs (AMD EPYC).", "Our DFT code, r²SCAN single point with independent-particle optics (11 atoms, 128 k-points, 64-point k-mesh for the optics, 99 bands, k·p interpolation between the k-points): 71 s on 4 vCPUs (Intel Xeon).", "Our DFT code, r²SCAN single point with independent-particle optics (11 atoms, 128 k-points, 1 k-point for the optics, 35 empty bands): 17 s on 4 vCPUs (Intel Xeon).", "Together these used 52 vCPU-minutes."]}}